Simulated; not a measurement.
{"formula": "C19H15ClN2O", "space_group": "P-1", "property": "Bader charges", "method": {"name": "r²SCAN+rVV10, with Bader's analysis of the density", "program": "our DFT code", "known_error": "In our tests on over 100 crystals, our DFT code's and VASP's mean charges of an element differed by 0.01 e in the median, and by about 0.3 e at most, in perchlorates, where our DFT code's match a calculation with all the electrons."}, "notes": ["Sites are numbered by element in the order of the structure's list, and are given only where an element's atoms differ by 0.05 e or more.", "A Bader charge is not an oxidation state: in a salt it's usually smaller, and in an alloy it also counts how the atoms share the space.", "Our own script averages the atoms' charges, and gives any maximum of the density on a bond between two like atoms of a non-metal or metalloid to those atoms."], "caution": "The crystal's structure or ground state is in some doubt; see the notes after the results.", "structure": {"cell": {"a": 8.57, "b": 8.794, "c": 10.791, "alpha": 69.18, "beta": 85.23, "gamma": 79.19}, "sites": [["C", "2i", 0.0049, 0.1832, 0.4026], ["C", "2i", 0.0083, 0.221, 0.1318], ["C", "2i", 0.0117, 0.2437, 0.9904], ["C", "2i", 0.1382, 0.7053, 0.084], ["C", "2i", 0.1353, 0.7742, 0.7956], ["C", "2i", 0.1358, 0.7932, 0.6631], ["C", "2i", 0.1266, 0.3902, 0.7031], ["C", "2i", 0.1479, 0.1736, 0.3339], ["C", "2i", 0.1682, 0.7947, 0.1613], ["C", "2i", 0.1524, 0.1891, 0.2005], ["C", "2i", 0.1863, 0.4265, 0.5745], ["C", "2i", 0.1888, 0.2442, 0.8035], ["C", "2i", 0.2504, 0.57, 0.079], ["C", "2i", 0.3088, 0.7514, 0.23], ["C", "2i", 0.307, 0.3139, 0.5444], ["C", "2i", 0.3116, 0.1299, 0.7732], ["C", "2i", 0.3668, 0.1664, 0.6416], ["C", "2i", 0.39, 0.5249, 0.1501], ["C", "2i", 0.4203, 0.616, 0.2249], ["H", "2i", -0.0029, 0.8286, 0.4939], ["H", "2i", 0.0347, 0.4778, 0.7283], ["H", "2i", 0.0807, 0.8987, 0.1669], ["H", "2i", 0.141, 0.542, 0.4982], ["H", "2i", 0.2459, 0.7605, 0.8429], ["H", "2i", 0.2279, 0.4984, 0.0208], ["H", "2i", 0.259, 0.1518, 0.3833], ["H", "2i", 0.2639, 0.1823, 0.0443], ["H", "2i", 0.3314, 0.8223, 0.2887], ["H", "2i", 0.3547, 0.3432, 0.444], ["H", "2i", 0.3416, 0.9696, 0.9646], ["H", "2i", 0.4593, 0.0776, 0.6182], ["H", "2i", 0.483, 0.9289, 0.8533], ["H", "2i", 0.4742, 0.4175, 0.1472], ["H", "2i", 0.5292, 0.5812, 0.2803], ["O", "2i", 0.2934, 0.1734, 0.1392], ["N", "2i", 0.1509, 0.2118, 0.9377], ["N", "2i", 0.3728, -0.0151, 0.8693], ["Cl", "2i", 0.3163, 0.7848, 0.5775]], "relaxed_in": "r²SCAN+rVV10", "starting_structure": "a measured one from the Crystallography Open Database"}, "values": {"mean_charges_e": {"C": 0.1, "H": 0.15, "O": -1.23, "N": -1.31, "Cl": -0.27}, "charges_of_unlike_sites_e": {"C1": 0.01, "C2": -0.03, "C3": 0.67, "C4": -0.03, "C5": 0.01, "C6": 0.05, "C7": -0.04, "C8": 0.0, "C9": -0.05, "C10": 0.6, "C11": -0.03, "C12": 0.4, "C13": -0.04, "C14": -0.04, "C15": -0.04, "C16": 0.48, "C17": -0.04, "C18": -0.03, "C19": -0.04, "H1": 0.09, "H2": 0.06, "H3": 0.06, "H4": 0.05, "H5": 0.1, "H6": 0.06, "H7": 0.08, "H8": 0.62, "H9": 0.07, "H10": 0.05, "H11": 0.43, "H12": 0.04, "H13": 0.47, "H14": 0.06, "H15": 0.08, "N1": -1.35, "N2": -1.27}, "mean_basin_volumes_Å3": {"C": 10.6, "H": 5.9, "O": 16.2, "N": 15.5, "Cl": 30.5}}, "ground_state": {"method": "r²SCAN+rVV10", "program": "our DFT code", "energy_above_hull_meV_per_atom": 226, "magnetic_order": "none"}, "notes_on_the_results": {"notes": ["The remaining notes are on the crystal's structure and ground state.", "Its volume ends 9% smaller and its cell's b ends 7% shorter than in the measured structure from which it began. The calculation leaves out thermal and zero-point expansion.", "In our tests on crystals of molecules, so narrow a gap in r²SCAN+rVV10 was typically 25 to 40% narrower than HSE06's, which may itself be too narrow."]}, "run_times": {"this_property": ["Our DFT code, r²SCAN+rVV10 single point with Bader charges (76 atoms, 72 k-points): 59 s on 16 vCPUs (Intel Xeon)."]}}